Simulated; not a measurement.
{"formula": "Co4Al13", "space_group": "C2/m", "property": "Bader charges", "method": {"name": "r²SCAN, with Bader's analysis of an all-electron density by linearised augmented plane waves (LAPW), on the structure that was relaxed by PAW", "program": "The DFT code, after a first analysis in the DFT code", "known_error": "LAPW is used since a transition metal here has several Al neighbours, and the boundary between them is sensitive to the density near Al. We give no figure for LAPW's own error, and these values are for one functional, one volume and one k-mesh, and for its default basis. The DFT code warns that the density near some atoms is so flat that even a small error or strain could create a maximum there, and change an atom's charge by over 1 e."}, "notes": ["Sites are numbered by element in the order of the structure's list, and are given only where an element's atoms differ by 0.05 e or more.", "A Bader charge is not an oxidation state: in a salt it's usually smaller, and in an alloy it also counts how the atoms share the space.", "Our own script averages the atoms' charges, and gives any maximum of the density on a bond between two like atoms of a non-metal or metalloid to those atoms.", "Electrons between the atoms, as in an electride, count as an atom's unless the density has a maximum there.", "The remaining notes are on the crystal's structure and ground state.", "r²SCAN puts the magnetic metals Cr, Fe and Co too low in energy beside many of their compounds, so one that has been made can seem unstable, most of all where that element is among its competing phases."], "values": {"mean_charges_e": {"Co": -4.86, "Al": 1.49}, "charges_of_unlike_sites_e": {"Co1": -4.66, "Co2": -5.28, "Co3": -4.52, "Co4": -4.18, "Co5": -5.24, "Al1": 1.0, "Al2": 1.61, "Al3": 1.43, "Al4": 1.67, "Al5": 1.68, "Al6": 1.65, "Al7": 1.5, "Al8": 1.67, "Al9": 1.69, "Al10": 1.26, "Al11": 1.59, "Al12": 1.45, "Al13": 1.42, "Al14": 1.4, "Al15": 1.38}, "mean_basin_volumes_Å3": {"Co": 31.8, "Al": 8.6}}, "structure": {"cell": {"a": 15.029, "b": 8.127, "c": 12.293, "beta": 107.75}, "sites": [["Co", "4i", 0.0997, 0, 0.5179], ["Co", "4i", 0.102, 0, 0.8752], ["Co", "4i", 0.4092, 0, 0.5158], ["Co", "4i", 0.4169, 0, 0.1152], ["Co", "8j", 0.1775, 0.2771, 0.2212], ["Al", "2a", 0, 0, 0], ["Al", "4h", 0, 0.2502, 0.5], ["Al", "4i", 0.0252, 0, 0.6699], ["Al", "4i", 0.1683, 0, 0.2135], ["Al", "4i", 0.2094, 0, 0.7335], ["Al", "4i", 0.2558, 0, 0.524], ["Al", "4i", 0.2621, 0, 0.9775], ["Al", "4i", 0.4043, 0, 0.7106], ["Al", "4i", 0.4224, 0, 0.9181], ["Al", "4i", 0.4354, 0, 0.3267], ["Al", "8j", 0.0076, 0.2321, 0.1716], ["Al", "8j", 0.1299, 0.2134, 0.3901], ["Al", "8j", 0.1375, 0.2182, 0.0218], ["Al", "8j", 0.178, 0.2793, 0.832], ["Al", "8j", 0.1847, 0.2792, 0.6129]], "relaxed_in": "r²SCAN", "starting_structure": "a calculated one from the Alexandria database"}, "ground_state": {"method": "r²SCAN", "program": "dft", "energy_above_hull_meV_per_atom": 5, "magnetic_order": "none"}, "notes_on_the_results": {"notes": ["No other run in this record confirms LAPW's figures."]}, "run_times": {"this_property": ["r²SCAN single point with Bader charges (51 atoms, 144 k-points): 2.7 min on 16 vCPUs (AMD EPYC).", "r²SCAN all-electron LAPW single point with Bader charges (51 atoms, 144 k-points): 7.1 min on 16 vCPUs (Intel Xeon).", "Together these used 2.6 vCPU-hours."]}}